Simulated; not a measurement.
{"formula": "Ba2LuRuO6", "space_group": "Fm-3m", "property": "relaxed structure and formation energy", "method": {"name": "r²SCAN", "program": "dft", "known_error": "On oxides and halides in our tests, it missed measured formation enthalpies by 0.07 eV per atom and volumes by 1% on average. Its competing phases and elements may have used any of our builds. Put on one zero, their energies agreed within 0.13 meV per atom in nine of ten, but about one magnetic run in fifty ended in another state."}, "notes": ["A learned potential took the relaxation's first steps, and DFT finished it. No distortion of lower symmetry was looked for, except any that an order of spins or orbitals brings, so the crystal may be unstable against one.", "The hull is built from a list of measured and predicted phases of these elements, in the same method. Most of those were relaxed by a learned potential and then loosely by DFT, which in a few left the potential's cell as it was.", "In our tests the cohesive energies of 22 transition metals missed by 0.4 eV per atom on average, and a compound carries its elements' errors in proportion.", "The formation energy is relative to bcc Ba, hcp Lu (ferromagnetic in r²SCAN, unlike the real metal; the moments lower that metal by about 25 meV per Lu atom), hcp Ru and O₂ molecules.", "Our list of phases has no other structure of this formula, so none was compared.", "Its gap is called direct or indirect in the zone of the magnetic cell, which is twice as large as the crystal's primitive cell and folds its bands.", "The calculation leaves out spin–orbit coupling, which is strong on Ru, and can change or remove the moments, and with them the order and any gap.", "r²SCAN can choose the wrong magnetic order, or give one to a crystal that really has none."], "caution": "Some of these results are doubtful; see the notes after them.", "values": {"formation_energy_eV_per_atom": -2.761, "energy_above_hull_meV_per_atom": 0, "cohesive_energy_eV_per_atom": 5.94, "band_gap_eV": 0.91, "gap_is_direct": false, "least_direct_gap_eV": 1.06, "density_g_per_cm3": 7.56, "volume_Å3_per_atom": 14.2, "magnetic_order": "antiferromagnetic", "kind_of_order_is_decided_in_this_method": true, "net_moment_μB_per_formula_unit": 0.0, "dimensions_of_bonding": 3, "is_polar": false, "nearest_neighbours_Å": {"Ru–O": 1.96, "Lu–O": 2.18, "Ba–O": 2.93}, "neighbours": {"Ba": "12 O at 2.93 Å [BaO₁₂ cuboctahedron]", "Lu": "6 O at 2.18 Å [LuO₆ octahedron]", "Ru": "6 O at 1.96 Å [RuO₆ octahedron]", "O": "1 Ru at 1.96 Å, 1 Lu at 2.18 Å and 4 Ba at 2.93 Å"}, "shortest_distances_of_other_pairs_Å": {"Ba–Lu": 3.59, "Ba–Ru": 3.59}, "lowest_mixture_of_other_formulas": [{"formula": "Ba3LuRu2O9", "space_group": "P6_3/mmc", "share_of_atoms": 0.5, "formation_energy_eV_per_atom": -2.526, "structure_is_from": "the Materials Project"}, {"formula": "Ba5Ru2O9(O2)", "space_group": "C2/c", "share_of_atoms": 0.3, "formation_energy_eV_per_atom": -2.271, "structure_is_from": "the Materials Project"}, {"formula": "BaLu2O4", "space_group": "Pnma", "share_of_atoms": 0.117, "formation_energy_eV_per_atom": -3.576, "structure_is_from": "the Materials Project"}, {"formula": "Lu2O3", "space_group": "Ia-3", "share_of_atoms": 0.083, "formation_energy_eV_per_atom": -3.86, "structure_is_from": "the Materials Project"}], "energy_above_that_mixture_meV_per_atom": -78}, "measured": ["Measured at an unlisted temperature: a = 8.272 Å (Battle and Jones, Journal of Solid State Chemistry 78, 108, 1989; COD 1529602). The relaxed volume is 0.3% larger. In the measured cell, the relaxed fractional coordinates put every atom within 0.01 Å of its measured place.", "The measured magnetic order is antiferromagnetic, in a type I pattern of the face-centred cubic lattice, by neutron diffraction, at low temperature (quoted by Thompson et al., Physical Review B, 2016).", "The measured ordered moment of its Ru atoms is 2.43 μB, with the magnetic form factor of Zr⁺, at 5 K, by neutron diffraction, on a powder (Paddison et al., npj Quantum Materials, 2024).", "Another published value of the ordered moment of its Ru atoms is 2.06 μB, by neutron diffraction (quoted by Thompson et al., Physical Review B, 2016).", "The measured Néel temperature is 35 K (quoted by Thompson et al., Physical Review B, 2016).", "A real order can be non-collinear, or repeat over a longer distance than any of the few arrangements that are calculated.", "An ordered moment that is measured by neutrons includes the orbital part, and in an antiferromagnet is lowered by zero-point fluctuations of the spins, while a calculated one is the spin within a sphere.", "Measured: volume 14.15 Å³/atom (diffraction)."], "structure": {"cell": {"a": 8.281}, "sites": [["Ba", "8c", 0.25, 0.25, 0.25], ["Lu", "4a", 0, 0, 0], ["Ru", "4b", 0.5, 0.5, 0.5], ["O", "24e", 0.2633, 0, 0]], "relaxed_in": "r²SCAN", "before_relaxation": {"source": "a measured one from the Crystallography Open Database", "space_group": "Fm-3m", "cell": {"a": 8.272}, "sites": [["Ba", "8c", 0.25, 0.25, 0.25], ["Lu", "4a", 0, 0, 0], ["Ru", "4b", 0.5, 0.5, 0.5], ["O", "24e", 0.2631, 0, 0]]}}, "notes_on_the_results": {"notes": ["Through its 12 O, Ba shares faces with 6 Ba, 4 Lu and 4 Ru, and corners with 12 Ba. Through its 6 O, Lu shares faces with 8 Ba, and corners with 6 Ru. Through its 6 O, Ru shares faces with 8 Ba, and corners with 6 Lu.", "The relaxed crystal is itself among the listed phases, one from the Materials Project, and the Materials Project or the COD lists a sample in its space group.", "Without a U, the gap in r²SCAN of a compound with moments on an open d shell can be several times too narrow."]}, "run_times": {"relaxation_and_ground_state": ["r²SCAN single point, 9 runs: from 6 s (10 atoms, 5×5×5 k-mesh, light settings) to 17 s (10 atoms, 8×8×8 k-mesh, spin-polarised) on 4 vCPUs (AMD EPYC), summing to 92 s.", "r²SCAN single point (20 atoms, 150 k-points, spin-polarised): 8 s on 16 vCPUs (AMD EPYC).", "r²SCAN relaxation (10 atoms, 5×5×5 k-mesh, spin-polarised, 5 steps): 12 s on 4 vCPUs (AMD EPYC).", "r²SCAN single point with band energies, 2 runs (20 atoms, 150 k-points, spin-polarised): 13 s (bands at 12 k-points) and 25 s (bands at 68 k-points) on 16 vCPUs (AMD EPYC).", "Together these used 19 vCPU-minutes."]}}